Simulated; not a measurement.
{"formula": "Cs3ScSb2Te6", "space_group": "C2/m", "property": "Bader charges", "method": {"name": "r²SCAN+rVV10, with Bader's analysis of the density", "program": "our DFT code", "known_error": "In our tests on over 100 crystals, our DFT code's and VASP's mean charges of an element differed by 0.01 e in the median, and by about 0.3 e at most, in perchlorates, where our DFT code's match a calculation with all the electrons."}, "notes": ["A Bader charge is not an oxidation state: in a salt it's usually smaller, and in an alloy it also counts how the atoms share the space.", "Our own script averages the atoms' charges, and gives any maximum of the density on a bond between two like atoms of a non-metal or metalloid to those atoms.", "The values leave out spin–orbit coupling.", "The remaining notes are on the crystal's structure and ground state.", "The gap in r²SCAN+rVV10 is typically 20 to 30% too narrow, by our tests.", "With spin–orbit coupling a gap in r²SCAN+rVV10 is usually too narrow, so it needn't be nearer the real one than the gap without."], "values": {"mean_charges_e": {"Cs": 0.74, "Sc": 1.71, "Sb": 0.74, "Te": -0.9}, "mean_basin_volumes_Å3": {"Cs": 39.8, "Sc": 12.3, "Sb": 25.4, "Te": 45.1}}, "structure": {"cell": {"a": 7.71, "b": 13.347, "c": 9.178, "beta": 106.24}, "sites": [["Cs", "2a", 0, 0, 0], ["Cs", "4g", 0, 0.3288, 0], ["Sc", "2d", 0, 0.5, 0.5], ["Sb", "4h", 0, 0.1662, 0.5], ["Te", "4i", 0.2403, 0, 0.6872], ["Te", "8j", 0.2226, 0.3389, 0.6852]], "relaxed_in": "r²SCAN+rVV10", "starting_structure": "a calculated one from the Alexandria database"}, "ground_state": {"method": "r²SCAN+rVV10", "program": "our DFT code", "energy_above_hull_meV_per_atom": 11, "magnetic_order": "none"}, "run_times": {"this_property": ["Our DFT code, r²SCAN+rVV10 single point with Bader charges (12 atoms, 100 k-points): 23 s on 16 vCPUs (Intel Xeon)."]}}